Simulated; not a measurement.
{"material": "amorphous Sb₃₁Ge₂₉Te₂₇Se₁₃", "family": "selector and phase-change alloys", "design": {"base": "Sb", "second": "Se", "second_percent": 13, "third": "Ge", "third_percent": 29, "fourth": "Te", "fourth_percent": 27}, "nominal_atomic_percent": {"Ge": 29.0, "Sb": 31.0, "Se": 13.0, "Te": 27.0}, "method": "One cell of this glass, which learned potentials quenched from the melt and DFT then relaxed. One cell's values scatter about the glass's. The melts were cooled under a load, which was chosen to bring six trial glasses near their measured densities. So fast a quench leaves more disorder than a real glass has, and the composition may really crystallise or unmix. VASP then calculated the cells in r²SCAN+rVV10 at one k-point, without spin. A cell counts as relaxed if no force is over 0.15 eV/Å. A learned potential proposes how the ions follow a strain or a field, and directions in which it slides are pinned. That can leave one cell's modulus a fifth too high. The moduli are Voigt's averages, an upper bound. Neighbours are counted within 0.4 Å of the sum of their covalent radii but not across four-membered rings, and their means are over the atoms. The mean bond length averages each kind of bond's median. The formation energy is from the elements' crystals and molecules, whose runs had their own cutoff and k-meshes, with no correction. The electrons' responses are plain r²SCAN's. The spectrum is of independent electrons on a finer mesh, with the empty bands raised by HSE06's shift. Tauc's line is fitted where α is 100,000 to 400,000 per cm. The index is at 1550 nm, from that spectrum alone. The index leaves out the defects' absorption, below the Tauc gap or under 0.25 eV in r²SCAN. A nearly gapless cell's index can be a fifth from the others'.", "check_against_measurements": {"summary": "Against measurements on chalcogenide films and glasses, this method's mean error, and its root-mean-square error in a change, were: density 3% low and 4% (32 cases, and 1 with no value); Young's modulus 14% low and 20% (32 cases); index 7% high and 11% (18 cases); dielectric constant κ 4% high and 24% (8 cases, and 2 with no value); Tauc gap 22% low and 29% (27 cases). Over amorphous materials of all sorts, they were 1% high and 2% for 50 bond lengths, and 1% high and 13% for 53 coordination numbers. Between like materials the Tauc gap did no better than predicting no change. There were too few cases to judge dielectric constant κ. No formation energy or thermal conductivity was compared.", "properties": {"density": {"bar": "met", "least_change_taken_as_resolved": "10%"}, "Young's modulus": {"bar": "missed, with an error in a change of 20%, against a bar of 13% and 44% for predicting no change", "least_change_taken_as_resolved": "22%"}, "refractive index": {"bar": "missed, with an error in a change of 11%, against a bar of 3.5% and 22% for predicting no change", "least_change_taken_as_resolved": "13%"}, "mean bond length": {"bar": "missed, with an error in a change of 2.7% among films, against a bar of 2% and 22% for predicting no change", "least_change_taken_as_resolved": "4%"}, "mean coordination number": {"bar": "missed, with an error in a change of 13% (15% among films), against a bar of 10% and 69% for predicting no change", "least_change_taken_as_resolved": "17%"}}, "failed": {"Tauc gap, between like materials": "an error in a change of 29%, against a bar of 9% and 24% for predicting no change"}}, "doubts": ["Its gap in r²SCAN is under 0.25 eV on the spectrum's finer mesh, and defect levels often inflate such a cell's ε∞, which here is 21.3."], "atoms_in_the_cell": {"Ge": 30, "Sb": 32, "Se": 13, "Te": 28}, "density_g_per_cm3": 5.595, "youngs_modulus_gpa": 27.76, "mean_coordination": 2.99, "mean_bond_length_angstrom": 2.698, "formation_energy_ev_per_atom": 0.041, "static_dielectric_constant": 33.361, "refractive_index": 4.854, "tauc_gap_ev": 0.389, "bulk_modulus_gpa": 22.327, "shear_modulus_gpa": 10.736, "electronic_dielectric_constant": 21.281, "hse06_gap_between_levels_at_gamma_ev": 0.644, "failures": [], "structure_from_the_learned_potential": {"cubic_cell_side_angstrom": 14.601, "positions_angstrom": {"Ge": [[10.367, 9.109, 2.65], [14.101, 6.439, 8.429], [13.053, 13.512, 2.879], [0.203, 3.114, 11.496], [14.138, 2.01, 1.009], [4.94, 3.703, 6.85], [1.294, 3.815, 0.781], [5.833, 3.133, 9.105], [11.059, 4.462, 7.087], [1.896, 6.606, 12.355], [7.699, 9.089, 5.626], [13.614, 7.054, 1.299], [9.32, 5.2, 8.824], [7.11, 9.099, 8.059], [8.211, 1.735, 11.539], [13.177, 0.44, 13.914], [9.148, 1.715, 0.8], [2.821, 8.211, 0.866], [13.279, 11.446, 9.626], [9.623, 12.32, 8.582], [11.763, 7.126, 11.902], [7.685, 10.49, 1.092], [0.477, 5.506, 2.657], [14.448, 4.816, 5.112], [6.175, 5.52, 4.412], [13.665, 4.299, 9.574], [4.002, 2.428, 12.394], [6.135, 6.769, 8.563], [3.344, 2.407, 0.2], [3.828, 12.739, 11.323]], "Sb": [[14.553, 12.821, 13.297], [10.849, 0.188, 5.54], [5.093, 1.898, 2.232], [2.653, 13.93, 2.571], [2.464, 10.652, 12.45], [5.42, 9.04, 4.273], [11.451, 10.472, 7.852], [2.443, 12.751, 6.382], [2.104, 13.056, 9.248], [9.554, 10.739, 4.635], [3.634, 7.819, 9.189], [1.1, 10.345, 9.376], [9.794, 8.857, 11.315], [1.685, 7.104, 7.046], [5.64, 11.053, 10.109], [0.273, 0.844, 3.289], [7.972, 14.542, 5.331], [4.996, 4.613, 11.173], [2.617, 2.646, 5.879], [3.765, 10.819, 0.468], [12.523, 6.561, 6.257], [9.101, 6.78, 2.444], [13.894, 14.024, 9.273], [0.026, 14.352, 6.462], [8.004, 12.542, 2.98], [6.599, 8.106, 1.794], [6.776, 4.437, 13.935], [4.658, 8.871, 11.786], [13.583, 11.489, 1.155], [10.331, 0.05, 11.293], [5.758, 0.383, 11.969], [12.651, 2.841, 4.383]], "Se": [[3.176, 3.598, 3.572], [4.811, 6.093, 6.486], [10.835, 14.346, 8.318], [10.179, 3.43, 5.118], [7.632, 6.866, 13.764], [8.287, 2.894, 9.255], [2.018, 1.595, 11.211], [12.806, 1.928, 12.098], [0.322, 4.785, 13.235], [6.731, 3.27, 5.349], [10.343, 8.334, 8.828], [9.098, 3.261, 13.25], [10.791, 14.273, 2.811]], "Te": [[1.403, 11.327, 2.609], [4.571, 10.173, 7.604], [0.542, 9.657, 6.656], [11.289, 4.762, 10.746], [2.589, 5.044, 9.862], [6.873, 0.195, 0.393], [7.981, 6.631, 11.144], [7.163, 3.899, 2.049], [12.866, 8.716, 3.219], [5.257, 0.622, 9.13], [12.908, 12.427, 5.312], [2.188, 7.427, 3.285], [0.436, 8.53, 14.23], [8.594, 12.442, 11.009], [11.573, 6.315, 14.412], [5.349, 11.805, 3.756], [12.048, 3.419, 1.7], [10.146, 10.176, 0.281], [4.181, 0.268, 5.667], [7.5, 12.415, 7.056], [3.769, 5.98, 14.386], [12.801, 2.575, 7.871], [2.505, 14.471, 14.409], [8.64, 6.65, 5.263], [14.023, 7.823, 10.675], [10.626, 14.265, 14.154], [6.302, 11.024, 13.55], [12.407, 11.293, 12.062]]}}, "structure_relaxed_by_dft": {"cubic_cell_side_angstrom": 14.687, "positions_angstrom": {"Ge": [[10.41, 9.152, 2.678], [14.16, 6.521, 8.504], [13.215, 13.696, 2.871], [0.126, 3.205, 11.634], [14.346, 2.08, 1.058], [4.826, 3.778, 6.889], [1.469, 3.879, 0.803], [5.902, 3.145, 9.089], [11.155, 4.535, 7.113], [1.93, 6.651, 12.407], [7.691, 9.028, 5.657], [13.775, 7.17, 1.281], [9.436, 5.242, 8.861], [7.113, 9.119, 8.1], [8.054, 1.966, 11.724], [13.352, 0.491, 14.059], [9.353, 1.716, 0.773], [2.898, 8.283, 0.786], [13.289, 11.426, 9.73], [9.707, 12.236, 8.791], [11.855, 7.186, 11.941], [7.698, 10.547, 1.155], [0.548, 5.555, 2.636], [14.563, 4.871, 5.109], [6.03, 5.454, 4.276], [13.752, 4.357, 9.641], [3.951, 2.274, 12.423], [6.064, 6.751, 8.573], [3.475, 2.364, 0.186], [3.904, 12.708, 11.195]], "Sb": [[14.657, 12.907, 13.365], [10.927, 0.176, 5.433], [5.387, 1.746, 2.088], [2.696, 14.022, 2.764], [2.539, 10.8, 12.555], [5.452, 9.151, 4.26], [11.527, 10.443, 7.937], [2.44, 12.893, 6.503], [2.039, 13.331, 9.351], [9.568, 10.695, 4.732], [3.612, 7.862, 9.191], [1.096, 10.546, 9.439], [9.801, 8.826, 11.313], [1.661, 7.176, 7.08], [5.754, 10.969, 10.144], [0.353, 0.923, 3.388], [8.033, 14.568, 5.456], [5.052, 4.457, 11.247], [2.42, 2.823, 5.918], [3.909, 10.936, 0.429], [12.627, 6.617, 6.264], [9.122, 6.831, 2.443], [13.564, 14.049, 9.25], [14.603, 14.36, 6.53], [8.114, 12.63, 3.101], [6.596, 8.101, 1.828], [6.983, 4.44, 14.062], [4.59, 8.855, 11.825], [13.738, 11.624, 1.191], [10.233, 0.336, 11.373], [5.537, 0.117, 11.891], [12.768, 2.862, 4.41]], "Se": [[3.044, 3.42, 3.523], [4.813, 6.169, 6.458], [10.972, 14.184, 8.263], [10.3, 3.558, 5.09], [7.663, 6.934, 13.881], [8.374, 2.931, 9.236], [1.84, 1.579, 11.374], [12.827, 2.085, 12.342], [0.339, 4.861, 13.36], [6.528, 3.217, 5.317], [10.29, 8.305, 8.799], [9.318, 3.384, 13.392], [10.925, 14.446, 2.784]], "Te": [[1.458, 11.439, 2.658], [4.549, 10.266, 7.68], [0.593, 9.765, 6.735], [11.357, 4.821, 10.806], [2.643, 5.105, 10.01], [7.039, 0.174, 0.279], [7.955, 6.662, 11.244], [7.343, 3.858, 2.099], [12.922, 8.712, 3.276], [5.27, 0.607, 9.088], [12.95, 12.451, 5.249], [2.337, 7.424, 3.208], [0.498, 8.693, 14.302], [8.617, 12.751, 11.193], [11.706, 6.452, 14.487], [5.46, 11.93, 3.924], [12.204, 3.482, 1.724], [10.188, 10.216, 0.307], [4.014, 0.407, 5.789], [7.678, 12.351, 7.154], [3.758, 5.988, 14.455], [12.827, 2.611, 7.973], [2.67, 14.484, 14.648], [8.543, 6.569, 5.214], [14.108, 7.923, 10.742], [10.75, 14.395, 14.1], [6.366, 10.816, 13.565], [12.488, 11.384, 12.21]]}}, "run_times": ["melt and quench on a learned NEP in LAMMPS, and an anneal on PET-MAD-S 1.6, 6 runs (97 to 103 atoms): 1,062 to 1,618 s each on 4 vCPUs (AMD EPYC).", "r²SCAN+rVV10 relaxation in VASP, 6 runs (97 to 103 atoms): 740 to 2,829 s each on 16 vCPUs (AMD EPYC, Intel Xeon).", "r²SCAN response to a field in VASP, with no result, 2 runs: 192 to 5,202 s each on 16 vCPUs (AMD EPYC, Intel Xeon).", "r²SCAN+rVV10 elastic constants in VASP, 6 runs (97 to 103 atoms): 633 to 1,099 s each on 16 vCPUs (AMD EPYC, Intel Xeon).", "HSE06 levels in VASP, 4 runs (97 to 103 atoms): 173 to 260 s each on 16 vCPUs (AMD EPYC).", "r²SCAN optical spectrum in VASP, 4 runs (97 to 103 atoms): 551 to 975 s each on 16 vCPUs (AMD EPYC, Intel Xeon).", "r²SCAN response to a field in VASP, 2 runs (97 to 103 atoms): 3,812 to 4,933 s each on 16 vCPUs (AMD EPYC).", "r²SCAN+rVV10 force constants in VASP, 2 runs (97 to 103 atoms): 664 to 893 s each on 16 vCPUs (AMD EPYC, Intel Xeon)."]}